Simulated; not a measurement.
{"formula": "La3RhPt", "space_group": "P2_1/m", "property": "Bader charges", "method": {"name": "r²SCAN, with Bader's analysis of the density", "program": "our DFT code", "known_error": "In our tests on over 100 crystals, our DFT code's and VASP's mean charges of an element differed by 0.01 e in the median, and by about 0.3 e at most, in perchlorates, where our DFT code's match a calculation with all the electrons."}, "notes": ["Sites are numbered by element in the order of the structure's list, and are given only where an element's atoms differ by 0.05 e or more.", "A Bader charge is not an oxidation state: in a salt it's usually smaller, and in an alloy it also counts how the atoms share the space.", "Our own script averages the atoms' charges, and gives any maximum of the density on a bond between two like atoms of a non-metal or metalloid to those atoms.", "Electrons between the atoms, as in an electride, count as an atom's unless the density has a maximum there.", "The values leave out spin–orbit coupling."], "values": {"mean_charges_e": {"La": 1.2, "Rh": -1.64, "Pt": -1.97}, "charges_of_unlike_sites_e": {"La1": 1.0, "La2": 1.29, "La3": 1.32}, "mean_basin_volumes_Å3": {"La": 27.0, "Rh": 29.9, "Pt": 36.3}}, "structure": {"cell": {"a": 8.637, "b": 4.015, "c": 8.724, "beta": 103.27}, "sites": [["La", "2e", 0.0083, 0.25, 0.2129], ["La", "2e", 0.6374, 0.25, 0.8954], ["La", "2e", 0.6757, 0.25, 0.4232], ["Rh", "2e", 0.3272, 0.25, 0.3327], ["Pt", "2e", 0.2667, 0.25, 0.8313]], "relaxed_in": "r²SCAN", "starting_structure": "a calculated one from the Alexandria database"}, "ground_state": {"method": "r²SCAN", "program": "our DFT code", "energy_above_hull_meV_per_atom": 39, "magnetic_order": "none"}, "run_times": {"this_property": ["Our DFT code, r²SCAN single point with Bader charges (10 atoms, 300 k-points): 20 s on 16 vCPUs (AMD EPYC)."]}}